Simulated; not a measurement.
{"formula": "Ca2Pt4Al3", "space_group": "Cmce", "property": "plasma frequency and Fermi velocity", "method": {"name": "r²SCAN", "program": "The DFT code and BoltzTraP2 26.3.1", "known_error": "In our tests on 28 metals, its plasma frequencies missed the measured ones by 13% in the median and were mostly too high, most of all in the magnets Fe and FeSn, at 1.7 and 2.6 times the measured."}, "notes": ["BoltzTraP2 interpolated the bands from 840 irreducible k-points. The sums over the Fermi surface are at 300 K, without spin–orbit coupling. The plasma frequency is Drude's, unscreened. All electrons are taken to have one mean free path λ, which isn't calculated. Correlations that make electrons heavier are left out."], "structure": {"cell": {"a": 5.68, "b": 15.241, "c": 7.402}, "sites": [["Ca", "8f", 0, 0.1038, 0.4086], ["Pt", "8e", 0.25, 0.4359, 0.25], ["Pt", "8f", 0, 0.1825, 0.0248], ["Al", "4a", 0, 0, 0], ["Al", "8e", 0.25, 0.2702, 0.25]], "relaxed_in": "r²SCAN", "starting_structure": "a calculated one from the Open Quantum Materials Database"}, "values": {"plasma_frequency_eV": 3.7, "rms_fermi_velocity_1e5_m_per_s": 5.28, "resistivity_times_mean_free_path_1e-16_ohm_m2": 20.5, "lowest_plasma_frequency_eV": 3.55, "highest_plasma_frequency_eV": 3.84, "resistivity_times_mean_free_path_along_best_axis_1e-16_ohm_m2": 18.6, "resistivity_times_mean_free_path_along_worst_axis_1e-16_ohm_m2": 21.7}, "ground_state": {"method": "r²SCAN", "program": "dft", "energy_above_hull_meV_per_atom": 9, "magnetic_order": "none"}, "notes_on_the_results": {"notes": ["The plasma frequency is 3.84 eV along c, 3.69 along a and 3.55 along b, with a root mean square of 3.70. On their own k-mesh, these sums have 0.33 states per eV and atom at the Fermi level.", "The resistivity times λ is 18.6 × 10⁻¹⁶ Ω m² along c, 21.4 along a and 21.7 along b, with a harmonic mean of 20.5."]}, "run_times": {"this_property": ["r²SCAN single point with band energies, 7 runs (18 atoms, 160 k-points): from 16 s (bands at 50 k-points) to 52 s (bands at 840 k-points) on 16 vCPUs (AMD EPYC), summing to 3.5 min.", "BoltzTraP2, band interpolation and Boltzmann transport, 4 runs (18 atoms, 6 bands): from 3 s (50 irreducible k-points) to 7 s (840 irreducible k-points) on 4 vCPUs (AMD EPYC), summing to 18 s.", "Together these used 57 vCPU-minutes."]}}